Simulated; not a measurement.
{"formula": "NaLi3MnH6", "space_group": "R-3m", "property": "refractive index and optical absorption", "method": {"name": "r²SCAN by independent particles, moved to HSE06's gap, without excitons, local fields, phonons or spin–orbit coupling", "program": "dft", "known_error": "We have no test on magnets, and in our tests on 54 other crystals with direct gaps over 1.2 eV, it missed the refractive index measured below the gap by 3% on average."}, "notes": ["The onsets share the error of HSE06's gap. In our tests on 44 magnetic insulators of 3d metals, HSE06 missed the measured gap, mostly an edge of absorption, by 0.7 eV on average, and was usually too wide.", "The remaining notes are on the crystal's structure and ground state.", "r²SCAN can choose the wrong magnetic order, or give one to a crystal that really has none."], "caution": "Some of these results are doubtful; see the notes after them.", "values": {"refractive_index_at_long_wavelengths": 1.78, "electronic_permittivity": 3.17, "refractive_index_at_589_nm": 1.84, "refractive_index_at_589_nm_by_polarisation": {"across c": 1.84, "along c": 1.85}, "birefringence_at_long_wavelengths": 0.006, "birefringence_at_589_nm": 0.012, "abbe_number": null, "onset_of_direct_absorption_at_1_per_μm_eV": 2.65, "onset_above_band_gap_eV": 0.09, "onset_of_direct_absorption_at_10_per_μm_eV": 4.27, "direct_absorption_at_589_nm_per_μm": 0, "efficiency_of_an_ideal_solar_cell_0.5_μm_thick_by_direct_absorption_percent": 5.6}, "structure": {"cell": {"a": 7.954, "c": 5.911}, "sites": [["Na", "3a", 0, 0, 0], ["Li", "9e", 0.5, 0, 0], ["Mn", "3b", 0, 0, 0.5], ["H", "18h", 0.1022, 0.8978, 0.6518]], "relaxed_in": "r²SCAN", "starting_structure": "a calculated one, made by putting other elements into a structure from the Materials Project or the Crystallography Open Database and relaxing it with the learned potential PET-OMat"}, "ground_state": {"method": "r²SCAN", "program": "dft", "energy_above_hull_meV_per_atom": 36, "magnetic_order": "antiferromagnetic"}, "notes_on_the_results": {"notes": ["Every transition is moved up by 1.59 eV, which makes the least direct gap 2.61 eV, as in HSE06. The band gap in HSE06 is 2.56 eV, and without phonons nothing is absorbed between the two.", "The transition across r²SCAN's least direct gap is forbidden or nearly so: its Kane energy 2|p|²/m is under 0.01 eV. No transition at that point up to 3.0 eV higher has a mean Kane energy of 1 eV.", "Up to 10 eV, the mean ε₂, smoothed by 0.1 eV, has 5 peaks, of which the lowest in energy and the most prominent are 0.49 at 2.8 eV, 2.4 at 5.9 eV, 5.9 at 7.2 eV and 4.5 at 9.2 eV.", "The mean index rises by 0.0837 from 656 to 486 nm, for an Abbe number of 10.0, which doesn't count, since the crystal absorbs at or near those wavelengths.", "Sunlight (AM1.5G) offers 5.5 mA/cm² above the band gap of 2.56 eV, of which a film 500 nm thick on a mirror, with no reflection at its front, absorbs 2.7. With only the radiative loss of a perfect absorber with that gap, a film's efficiency would be 5.6%. That is as uncertain as the absorption near the edge.", "The shift exceeds the gap that it corrects, so the strength of the absorption near the edge is uncertain. Where that absorption is strong, the index is uncertain too, even at long wavelengths. In a magnet one shift for all transitions is crude, and those within an ion's own shell, which colour many such crystals, are missing.", "The remaining notes are on the crystal's structure and ground state.", "Without a U, the gap in r²SCAN of a compound with moments on an open d shell can be several times too narrow."]}, "run_times": {"this_property": ["HSE06 single point with band energies (22 atoms, 50 k-points, bands at 2 k-points, spin-polarised): 41 s on 16 vCPUs (Intel Xeon).", "r²SCAN single point with independent-particle optics (22 atoms, 6×6×6 k-mesh, 103 bands, k·p interpolation between the k-points, spin-polarised): 35 s on 16 vCPUs (Intel Xeon).", "r²SCAN single point with independent-particle optics (22 atoms, 6×6×6 k-mesh, 1 k-point for the optics, 37 empty bands, spin-polarised): 21 s on 16 vCPUs (Intel Xeon).", "Together these used 26 vCPU-minutes."]}}